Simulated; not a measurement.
{"formula": "Mn3Pd5", "space_group": "Cmmm", "property": "dilute substitutional solute", "of": {"solute": "Al"}, "method": {"name": "r²SCAN supercell, relaxed in a fixed cell and corrected for its strain", "program": "dft", "known_error": "In pure non-magnetic metals, plain r²SCAN missed 22 measured heats of solution by 0.13 eV on average and up to 0.5, 32 changes of volume by 0.6 Å³ and up to 3.8, with transition metals' the worst, and 18 bindings with a vacancy by 0.07 eV and up to 0.2, and all three heats at saturation were 0.3 to 0.7 eV too high; no compound was checked; no magnet was checked in this functional."}, "notes": ["An element's sites are numbered in the order in which the structure lists them.", "The remaining notes are on the crystal's structure and ground state.", "r²SCAN can give a metal moments that are too large, or that the real one lacks, and can choose the wrong order.", "r²SCAN's large moments on Mn made several metals' volumes over 5% too large in our tests."], "values": {"replaces": "Mn", "site": ["Mn", "2a", 0, 0, 0], "heat_of_solution_from_its_element_eV": -2.04, "chemical_potential_of_the_replaced_atom_for_that_heat_from_its_element_eV": -0.88, "heat_of_solution_at_saturation_eV": 0.07, "change_of_volume_Å3_per_solute_atom": -1.7}, "structure": {"cell": {"a": 7.447, "b": 7.966, "c": 4.001}, "sites": [["Mn", "2a", 0, 0, 0], ["Mn", "4j", 0, 0.2669, 0.5], ["Pd", "2b", 0.5, 0, 0], ["Pd", "4e", 0.25, 0.25, 0], ["Pd", "4h", 0.2323, 0, 0.5]], "relaxed_in": "r²SCAN", "starting_structure": "a calculated one from the Materials Project"}, "ground_state": {"method": "r²SCAN", "program": "dft", "energy_above_hull_meV_per_atom": 2, "magnetic_order": "ferrimagnetic"}, "notes_on_the_results": {"notes": ["One atom of Al took the place of one of Mn or Pd in a ferrimagnetic supercell of 64 atoms that repeats every 10.9 Å, and the atoms were relaxed in the fixed cell. Each of five unlike sites was calculated.", "Its heat of solution on Mn1 is −2.04 eV, counted from fcc Al (space group Fm-3m), so dissolving it gives off heat. That is for the growth of the host that favours the solute most, with a chemical potential, counted from the element at 0 K, of −0.88 eV for Mn, in equilibrium with solid MnPd₂ from the Materials Project and solid Mn₇Pd₉ from the Materials Project. The heat would be −1.86 eV on Mn2, −1.84 eV on Pd1, −1.09 eV on Pd2 and −1.02 eV on Pd3, in the growth that favours each. At saturation the heat on Mn1 is 0.07 eV, with chemical potentials, counted from the elements at 0 K, of −2.11 eV for Al and −0.88 eV for Mn, in equilibrium with solid MnPd₂ from the Materials Project, solid Mn₇Pd₉ from the Materials Project and solid Mn₂Pd₅Al from Alexandria. That heat depends on how stable solid Mn₂Pd₅Al really is, for which only a predicted structure was used. The higher the heat at saturation, the less dissolves.", "With the Al on Mn1, relaxing moves the nearest atoms: 8 Pd by 0.05 Å inwards; 4 Mn by 0.04 Å outwards. The Al stays on the site, and as nearest neighbours has 8 Pd at 2.58 to 2.68 Å and 4 Mn at 2.96 Å. By the cell's stress and the host's bulk modulus, each atom of Al would shrink the crystal by 1.7 Å³, or 11% of a mean atom's volume. The Al has next to no moment. It changes the crystal's net moment by +4.83 μB.", "On Mn2 the Al would change the volume by −1.7 Å³, and has 10 Pd at 2.66 to 2.73 Å and 2 Mn at 3.02 Å. On Pd1 it would change the volume by −2.7 Å³, and has 8 Pd at 2.62 to 2.74 Å and 4 Mn at 2.86 Å. On Pd2 it would change the volume by −1.4 Å³, and has 6 Pd at 2.63 to 2.71 Å and 6 Mn at 2.81 Å. On Pd3 it would change the volume by −1.2 Å³, and has 6 Pd at 2.61 to 2.71 Å and 6 Mn at 2.73 to 2.91 Å.", "No site between the atoms was calculated. Each cell was relaxed again after the Al had been pushed 0.3 Å off its place, so that no symmetry could hold it. That gained no more than 0.02 eV. A lower form may still have been missed. Zero-point motion and the entropy of vibrations are left out."]}, "run_times": {"this_property": ["Choice of a supercell: 3 s on 16 vCPUs (AMD EPYC).", "r²SCAN single point (8 atoms, 1,152 k-points, spin-polarised): 25 s on 16 vCPUs (AMD EPYC).", "r²SCAN single point, 7 runs (spin-polarised): from 17 s (8 atoms, 1,152 k-points) to 5.4 min (64 atoms, 144 k-points) on 16 vCPUs (AMD EPYC), summing to 21 min.", "r²SCAN relaxation in a fixed cell, 15 runs (64 atoms, 16 k-points, spin-polarised): from 59 s (4 steps) to 3.5 min (5 steps) on 16 vCPUs (AMD EPYC), summing to 28 min.", "Together these used 13 vCPU-hours.", "Its runs, timed or not, include those on the perfect crystal, but not any shared ones behind its elements' energies and its competing phases."]}}